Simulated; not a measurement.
{"formula": "FrMgFeF6", "space_group": "Imma", "property": "band gap", "method": {"name": "HSE06, without phonons or spin–orbit coupling, but for the values that name the coupling", "program": "dft", "known_error": "In our tests on 44 magnetic insulators of 3d metals, HSE06 missed the measured gap, mostly an edge of absorption, by 0.7 eV on average, and was usually too wide."}, "notes": ["Excitations within a partly filled d shell can absorb light far below this gap.", "That is with the moments along c, and is only an estimate, since a magnet's band edges may be other states in the two methods.", "Coordinates of k are in the reciprocal axes of the conventional cell.", "The remaining notes are on the crystal's structure and ground state.", "Nearly all the compounds of Fr from which the hull is built are copies of like elements' compounds, so a missing competing phase is likelier than usual.", "r²SCAN+U can choose the wrong magnetic order, or give one to a crystal that really has none."], "structure": {"cell": {"a": 7.296, "b": 7.405, "c": 10.393}, "sites": [["Fr", "4e", 0, 0.25, 0.615], ["Mg", "4c", 0.25, 0.25, 0.25], ["Fe", "4a", 0, 0, 0], ["F", "4e", 0, 0.25, 0.3149], ["F", "4e", 0, 0.25, 0.9345], ["F", "16j", 0.1885, 0.0572, 0.1221]], "relaxed_in": "r²SCAN+U (U = 2.5 eV on Fe)", "starting_structure": "a guess, made by putting other elements into another crystal's structure, with its cell estimated from like compounds, by learned potentials and a fit to DFT's volumes"}, "values": {"band_gap_eV": 5.17, "gap_type": "direct", "valence_top_at": "zone-boundary point k = (0.5, 0.5, 0)", "conduction_bottom_at": "zone-boundary point k = (0.5, 0.5, 0)", "least_direct_gap_eV": 5.17, "band_gap_with_spin_orbit_eV": 5.16, "sizes_of_the_largest_moments_within_atomic_spheres_μB": {"Fe": 4.11}}, "ground_state": {"method": "r²SCAN+U", "program": "dft", "energy_above_hull_meV_per_atom": 0, "band_gap_eV": 3.81, "band_gap_with_spin_orbit_eV": 3.79, "magnetic_order": "antiferromagnetic"}, "notes_on_the_results": {"notes": ["The conduction bands are as low at the zone-boundary point k = (0, 0.5, 0.5), to within 0.01 eV.", "The gap with spin–orbit coupling is HSE06's, less the 0.01 eV that the coupling takes from the gap in r²SCAN+U on this structure."]}, "run_times": {"this_property": ["HSE06 single point with band energies (18 atoms, 3×3×3 k-mesh, bands at 5 k-points, spin-polarised): 50 s on 32 vCPUs (Intel Xeon)."]}}